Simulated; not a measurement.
{"material": "amorphous Fe₇₉B₈P₇Co₆", "nominal_atomic_percent": {"B": 8.0, "Co": 6.0, "Fe": 79.0, "P": 7.0}, "how_its_cells_were_made": "The learned potential PET-OMat-S 1.0 cooled 4 melts of about 100 atoms (starting temperature 2400 to 2600 K) at 65 to 71 K/ps, with its pressure corrected to DFT's, to 45% of their starting temperature, and then to 300 K in a few ps. VASP, in r²SCAN at one k-point, with collinear spin from a ferromagnetic start, then relaxed each glass's atoms and volume at 0 K. So fast a quench leaves more disorder than a real glass has, and the composition may really crystallise or unmix.", "cell": "Number 4 of 4. One cell's values scatter about the glass's.", "atoms_in_the_cell": {"B": 9, "Co": 6, "Fe": 81, "P": 7}, "structure": {"method": "A learned potential's quench, relaxed in r²SCAN by VASP.", "cubic_cell_side_angstrom": 10.552, "positions_angstrom": {"B": [[3.9, 6.69, 10.04], [10.12, 3.81, 4.53], [0.91, 0.4, 5.17], [8.1, 1.23, 9.19], [7.68, 8.63, 0.54], [0.22, 6.1, 7.65], [6.35, 2.12, 3.96], [5.42, 0.99, 1.31], [9.39, 1.5, 2.68]], "Co": [[7.22, 1.28, 2.33], [9.46, 2.7, 8.99], [5.56, 4.21, 6.62], [1.14, 9.72, 0.73], [5.0, 10.46, 10.01], [8.77, 6.88, 7.23]], "Fe": [[0.43, 7.89, 6.84], [9.86, 4.5, 10.51], [1.87, 9.06, 4.93], [3.98, 5.33, 5.05], [9.36, 9.01, 8.26], [6.4, 1.81, 10.14], [0.71, 10.36, 7.18], [8.86, 0.77, 7.3], [6.7, 5.56, 8.24], [2.7, 8.78, 7.24], [2.81, 0.66, 3.84], [6.29, 6.7, 6.03], [4.38, 6.48, 7.86], [4.02, 2.32, 0.32], [2.15, 6.64, 8.66], [6.36, 0.62, 7.64], [6.09, 9.42, 1.54], [1.36, 3.58, 5.96], [7.44, 4.17, 10.09], [0.79, 2.18, 4.02], [10.39, 8.22, 2.73], [7.94, 4.87, 5.86], [0.22, 10.46, 3.28], [8.29, 9.74, 3.42], [5.2, 6.59, 3.15], [2.59, 1.16, 6.25], [5.06, 4.09, 9.38], [1.06, 2.87, 10.44], [2.1, 6.26, 6.22], [9.8, 9.57, 5.44], [10.3, 5.4, 5.9], [6.15, 3.35, 1.51], [10.18, 0.48, 9.64], [2.3, 0.67, 9.49], [5.79, 7.88, 10.09], [9.22, 1.27, 4.77], [4.09, 8.92, 3.42], [5.34, 8.77, 7.65], [4.08, 7.75, 1.31], [4.12, 7.67, 5.51], [0.93, 4.38, 8.33], [5.44, 0.2, 3.41], [3.14, 3.16, 4.47], [8.1, 6.64, 10.21], [7.0, 0.37, 5.19], [6.33, 8.49, 4.27], [2.28, 2.86, 2.11], [10.12, 6.28, 1.42], [4.55, 2.26, 2.83], [2.64, 6.93, 3.44], [4.93, 1.96, 5.56], [1.79, 7.22, 0.57], [7.3, 2.6, 5.74], [7.96, 5.04, 1.72], [1.05, 8.88, 9.13], [9.55, 3.05, 6.5], [9.05, 4.84, 8.2], [5.86, 4.18, 4.0], [4.55, 10.05, 5.64], [3.44, 8.69, 9.61], [7.95, 7.58, 2.24], [5.61, 5.71, 0.61], [0.55, 1.28, 1.44], [1.4, 4.85, 3.84], [3.48, 0.1, 1.4], [9.74, 8.48, 0.25], [10.45, 6.66, 9.51], [9.5, 5.61, 3.6], [8.23, 3.23, 3.46], [3.78, 4.77, 2.37], [3.29, 4.22, 7.21], [8.7, 7.48, 4.92], [4.59, 2.1, 8.17], [8.75, 2.44, 0.8], [8.88, 10.42, 1.21], [7.2, 2.98, 8.01], [10.32, 3.63, 2.29], [0.86, 2.03, 7.87], [2.96, 4.91, 10.4], [7.41, 9.86, 9.47], [7.56, 9.1, 6.48]], "P": [[2.77, 3.03, 9.03], [2.08, 9.05, 2.52], [0.52, 7.08, 4.61], [7.27, 6.01, 3.88], [4.0, 10.54, 7.92], [1.45, 4.98, 1.47], [7.21, 7.82, 8.34]]}}, "density": {"method": "The volume that VASP's r²SCAN gave after the learned potential's quench.", "known_error": "Against 31 measured amorphous metals it was 3% high on average, and its root-mean-square error in a change was 9%.", "g_per_cm3": 7.34}}